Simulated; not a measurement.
{"formula": "BaTi2O5", "space_group": "Pnma", "property": "large polarons", "method": {"name": "r²SCAN, by Fröhlich's model and Feynman's solution of it, from the band masses, the Born charges and the vibrations at Γ", "program": "dft", "known_error": "In our tests on six simple semiconductors and halides, the electrons' coupling lay within 20% of the value that follows from measurements in five (listed by Devreese, arXiv:cond-mat/0004497) and was half of it in CuCl (whose measured phonon we took from memory), and holes, edges of d or f bands and compounds of Pb, Bi or Po weren't tested."}, "notes": ["Masses are in electron masses, at the polar phonons' energy from each band edge, and α is the Fröhlich coupling. The model leaves out short-range forces, which can trap a carrier whatever its α.", "Here k is in the reciprocal vectors of the cell that is given.", "The remaining notes are on the crystal's structure and ground state.", "In a wide-gap oxide of Ti, V, Nb, Ta, Mo or W, the gap in r²SCAN is typically 0 to 15% below the measured edge of absorption, by our tests."], "values": {"electron_frohlich_coupling": 3.9, "electron_polaron_binding_meV": 285, "electron_polaron_mass_m_e": 6.5, "hole_frohlich_coupling": null, "hole_polaron_binding_meV": null, "hole_polaron_mass_m_e": null, "mean_longitudinal_polar_phonon_meV": 71}, "structure": {"cell": {"a": 10.31, "b": 3.918, "c": 10.913}, "sites": [["Ba", "4c", 0.05, 0.25, 0.177], ["Ti", "4c", 0.1469, 0.25, 0.5923], ["Ti", "4c", 0.2662, 0.25, 0.8974], ["O", "4c", 0.0996, 0.25, 0.9247], ["O", "4c", 0.1991, 0.25, 0.4169], ["O", "4c", 0.2655, 0.25, 0.7201], ["O", "4c", 0.3258, 0.25, 0.0694], ["O", "4c", 0.4895, 0.25, 0.8507]], "relaxed_in": "r²SCAN", "starting_structure": "a calculated one from the Materials Project"}, "ground_state": {"method": "r²SCAN", "program": "dft", "energy_above_hull_meV_per_atom": 1, "magnetic_order": "none"}, "notes_on_the_results": {"notes": ["ε∞ is 4.37 and ε₀ is 18.8, and 1/ε∞ − 1/ε₀, as a mean over directions, is 0.174. The longitudinal polar modes that screen most lie between 36 and 107 meV. One mean stands for them only roughly.", "Electrons, at Γ: the conductivity mass is 2.3, and α uses ⟨√m⟩² = 2.4. Summed over the polar modes, α is 3.90, and with a mean phonon of 69 meV the length √(ħ/2mω) is 4.8 Å. The polaron is bound by 285 meV, and its mass is 6.5. With the band's anisotropy, the coupling adds to the polaron's mass, to first order, as α = 4.43 would in a round band. By direction and band, the masses run from about 1.2 to 6.8 or more, so one mass stands for them only roughly. So heavy a carrier, with so short a length, may really be a small polaron, which this model doesn't describe.", "Holes, at a point near k = (0.39, 0.45, 0.28): the conductivity mass is 5.5, and α uses ⟨√m⟩² = 8.9, over 2 bands. Summed over the polar modes, α is 7.53, and with a mean phonon of 69 meV the length √(ħ/2mω) is 2.5 Å. The polaron is bound by 619 meV, and its mass is 220. With the band's anisotropy, the coupling adds to the polaron's mass, to first order, as α = 10.14 would in a round band. The bands' mixing, which is left out, would make the polaron heavier. By direction and band, the masses run from about 2.8 to 120 or more, so one mass stands for them only roughly. The polaron's binding and mass are unsure, since so strongly coupled a carrier may well trap itself and hop, which a large polaron's model doesn't describe. None of these numbers for the holes counts as a value, since in some directions their band turns back short of the energy at which its mass is fitted, so that the fitted masses jump from one direction to the next.", "Each band within 0.12 eV of an edge is calculated out to 0.4 Å⁻¹ from it, and interpolated smoothly between the calculated directions. The conductivity mass is from the carriers' mean squared speed in those bands, by Boltzmann's weights. Their kT is set to two fifths of the phonons' energy, so that a parabolic band's current would be carried at that energy.", "For the coupling and the range of masses, a band is taken as a parabola in each direction, which understates α and the polaron's mass where it flattens further out. Where it doesn't reach the phonons' energy, the parabola is fitted where it comes nearest to that, and is rough. In the coupling, a split-off band counts by its Boltzmann factor at 300 K, or is left out if it's over 0.04 eV away and flat in some direction. A polaron's mass is the conductivity mass times the factor that Feynman's whole solution gives for the ellipsoid that best fits its band."]}, "run_times": {"this_property": ["r²SCAN DFPT Γ-point phonons, permittivity and Born charges with their ground state (32 atoms, 24 k-points, 96-point k-mesh for the field's response in a reduced basis): 8.7 min on 16 vCPUs (AMD EPYC).", "r²SCAN single point with band energies, 2 runs (32 atoms, 24 k-points): 11 s (bands at 56 k-points) and 54 s (bands at 393 k-points) on 16 vCPUs (AMD EPYC).", "r²SCAN single point with band energies (32 atoms, 24 k-points, bands at 1 k-point): 10 s on 4 vCPUs (AMD EPYC).", "Together these used 2.6 vCPU-hours."]}}